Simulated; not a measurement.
{"formula": "AuSn", "space_group": "Cmcm", "property": "pair of antisites", "of": {"defect": "Au and Sn on each other's sites", "charge": 0}, "method": {"name": "r²SCAN supercell, relaxed in a fixed cell", "program": "dft", "known_error": "It wasn't checked against measurement; in our tests larger cells changed it by up to 0.52 eV, and may change it by more where the two atoms aren't neighbours or leave their sites."}, "notes": ["Two nearby atoms of unlike elements, from among Au and Sn, were exchanged in a supercell of 48 atoms that repeats every 11.0 Å, and all atoms were relaxed in the fixed cell.", "The values leave out spin–orbit coupling."], "structure": {"cell": {"a": 4.032, "b": 10.955, "c": 4.01}, "sites": [["Au", "4c", 0, 0.0989, 0.25], ["Sn", "4c", 0, 0.3562, 0.25]], "relaxed_in": "r²SCAN", "starting_structure": "a calculated one from the Alexandria database"}, "values": {"energy_to_exchange_two_nearby_atoms_eV": 0.7}, "ground_state": {"method": "r²SCAN", "program": "dft", "energy_above_hull_meV_per_atom": 53, "magnetic_order": "none"}, "notes_on_the_results": {"notes": ["The cheapest pair is Au–Sn (2.82 Å), whose exchange takes 0.70 eV.", "The mean distance to the atoms that were nearest to each site goes from 2.90 to 3.15 Å with Sn on Au's site (3 Au and 4 Sn, which end at 2.69 to 3.64 Å) and from 2.87 to 2.84 Å with Au on Sn's site (1 Sn and 4 Au, which end at 2.69 to 2.88 Å). Those atoms are each site's nearest before the swap, and needn't be so afterwards. The distances that shorten by 0.4 Å or more, to under 3.6 Å, are 2 Au–Au from 3.34 to 2.84 Å and 2 Au–Sn from 3.73 to 3.06 Å. In all, 1 Sn and 1 Au move by 0.9 to 1.0 Å.", "One Sn lies 6.4 Å away, about as far as the supercell reaches, yet its bond to one Au, which is 5.0 Å from the defect, goes from 3.33 to 3.22 Å. So the distortion may be that of the defect and its copies together, and a lone one's may differ. A learned potential (PET-OMat) gave DFT its first guesses, and found no other low minimum by pushing the atoms around this pair, leaving aside any in which it goes back. Also relaxed: Au–Sn (2.89 Å), 0.02 eV higher.", "The remaining notes are on the crystal's structure and ground state.", "The crystal lies 53 meV per atom above another structure of this formula, a measured one (COD 1510301) in space group P6_3/mmc."]}, "run_times": {"this_property": ["The learned potential PET-OMat, relaxations of a supercell with an antisite pair (48 atoms, 2 defect positions): 35 s on 16 vCPUs (AMD EPYC).", "r²SCAN relaxation in a fixed cell, 3 runs (48 atoms, 16 k-points): from 31 s (4 steps) to 97 s (5 steps) on 16 vCPUs (AMD EPYC), summing to 3.2 min.", "r²SCAN single point, 2 runs (4 atoms): 6 s (192 k-points) and 17 s (1,728 k-points) on 4 vCPUs (AMD EPYC).", "r²SCAN single point, 3 runs (48 atoms, 144 k-points): 1.9 to 3.9 min each on 16 vCPUs, summing to 8.7 min.", "Together these used 3.4 vCPU-hours.", "Its runs, timed or not, include those on the perfect crystal."]}}